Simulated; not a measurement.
{"series": "Responses to fields and strains: Hf0.5Zr0.5O2 with 1 X on cation sites and 1 W on cation sites, in a cell of 32 formula units, stress-free", "what_changes": "the element X", "about": "These values are gathered from the members' own records, and the series may have further members that aren't given here. A pair of members is compared in the methods that have both. The methods disagree on it if two put it in opposite orders, each by more than any stated margin, and it's otherwise too close to tell if one is within that margin. Signs are counted likewise. A percentage is null where the mean size is within the margin. Agreement between methods doesn't show that they're right.", "quantities": [{"quantity": "the polar phase's mean static permittivity", "methods_and_checks": ["DFT, for one domain at 0 K, from structures that the learned potential PET-MAD proposed. Each functional has its own relaxations. Against measurements, the static permittivity of stress-free cells in r²SCAN+rVV10 had errors of −31 to +145% (8 values) in HfO2 and its alloys and −11 to +27% (6 values) in ZrO2 and its alloys."], "members": [{"member": "Mg", "r²SCAN+rVV10": 23.6, "r²SCAN": 24.5, "PBEsol": 24.9, "LDA": 23.3, "HSE06": 23.6}, {"member": "Ca", "r²SCAN+rVV10": 23.6, "r²SCAN": 24.6, "PBEsol": 25.0, "LDA": 23.3, "HSE06": 23.8}, {"member": "Sr", "r²SCAN+rVV10": 24.1, "r²SCAN": 25.2, "PBEsol": 25.5, "LDA": 23.7, "HSE06": 24.4}, {"member": "Ba", "r²SCAN+rVV10": 25.1, "r²SCAN": 26.5, "PBEsol": 26.5, "LDA": 24.6, "HSE06": 26.0}, {"member": "Zn", "r²SCAN+rVV10": 23.9, "r²SCAN": 24.9, "PBEsol": 25.3, "LDA": 23.7, "HSE06": 24.0}], "agreement": {"margin": 0.2, "all methods": {"on_each_member's_sign": {"agree": 5, "disagree": 0}, "on_each_pair's_order": {"agree": 7, "disagree": 0, "too_close_to_tell": 3}}, "r²SCAN against r²SCAN+rVV10": {"on_each_member's_sign": {"agree": 5, "disagree": 0}, "on_each_pair's_order": {"agree": 8, "disagree": 0, "too_close_to_tell": 2}, "mean_difference": 1.08, "mean_absolute_difference_as_percent_of_the_mean_size": 4.5, "mean_absolute_difference_in_changes_between_members_as_percent_of_their_mean_size": 31.4}, "PBEsol against r²SCAN+rVV10": {"on_each_member's_sign": {"agree": 5, "disagree": 0}, "on_each_pair's_order": {"agree": 8, "disagree": 0, "too_close_to_tell": 2}, "mean_difference": 1.38, "mean_absolute_difference_as_percent_of_the_mean_size": 5.7, "mean_absolute_difference_in_changes_between_members_as_percent_of_their_mean_size": 5.7}, "LDA against r²SCAN+rVV10": {"on_each_member's_sign": {"agree": 5, "disagree": 0}, "on_each_pair's_order": {"agree": 8, "disagree": 0, "too_close_to_tell": 2}, "mean_difference": -0.34, "mean_absolute_difference_as_percent_of_the_mean_size": 1.4, "mean_absolute_difference_in_changes_between_members_as_percent_of_their_mean_size": 20.0}, "HSE06 against r²SCAN+rVV10": {"on_each_member's_sign": {"agree": 5, "disagree": 0}, "on_each_pair's_order": {"agree": 7, "disagree": 0, "too_close_to_tell": 3}, "mean_difference": 0.3, "mean_absolute_difference_as_percent_of_the_mean_size": 1.2, "mean_absolute_difference_in_changes_between_members_as_percent_of_their_mean_size": 57.1}}}, {"quantity": "the polar phase's e33, in C/m²", "methods_and_checks": ["DFT, for one domain at 0 K, from structures that the learned potential PET-MAD proposed. Each functional has its own relaxations. Signs are for an axis along the polarisation, as counted from the fluorite structure. This quantity wasn't checked against measurements in HfO2 or ZrO2."], "members": [{"member": "Mg", "r²SCAN+rVV10": -1.6, "r²SCAN": -1.55, "PBEsol": -1.5, "LDA": -1.63, "HSE06": -1.53}, {"member": "Ca", "r²SCAN+rVV10": -1.6, "r²SCAN": -1.54, "PBEsol": -1.49, "LDA": -1.63, "HSE06": -1.52}, {"member": "Sr", "r²SCAN+rVV10": -1.69, "r²SCAN": -1.66, "PBEsol": -1.56, "LDA": -1.71, "HSE06": -1.65}, {"member": "Ba", "r²SCAN+rVV10": -1.86, "r²SCAN": -1.89, "PBEsol": -1.7, "LDA": -1.87, "HSE06": -2.05}, {"member": "Zn", "r²SCAN+rVV10": -1.63, "r²SCAN": -1.58, "PBEsol": -1.53, "LDA": -1.67, "HSE06": -1.56}], "agreement": {"margin": 0.015, "all methods": {"on_each_member's_sign": {"agree": 5, "disagree": 0}, "on_each_pair's_order": {"agree": 9, "disagree": 0, "too_close_to_tell": 1}}, "r²SCAN against r²SCAN+rVV10": {"on_each_member's_sign": {"agree": 5, "disagree": 0}, "on_each_pair's_order": {"agree": 9, "disagree": 0, "too_close_to_tell": 1}, "mean_difference": 0.032, "mean_absolute_difference_as_percent_of_the_mean_size": 2.6, "mean_absolute_difference_in_changes_between_members_as_percent_of_their_mean_size": 32.8}, "PBEsol against r²SCAN+rVV10": {"on_each_member's_sign": {"agree": 5, "disagree": 0}, "on_each_pair's_order": {"agree": 9, "disagree": 0, "too_close_to_tell": 1}, "mean_difference": 0.12, "mean_absolute_difference_as_percent_of_the_mean_size": 7.2, "mean_absolute_difference_in_changes_between_members_as_percent_of_their_mean_size": 24.6}, "LDA against r²SCAN+rVV10": {"on_each_member's_sign": {"agree": 5, "disagree": 0}, "on_each_pair's_order": {"agree": 9, "disagree": 0, "too_close_to_tell": 1}, "mean_difference": -0.026, "mean_absolute_difference_as_percent_of_the_mean_size": 1.6, "mean_absolute_difference_in_changes_between_members_as_percent_of_their_mean_size": 11.5}, "HSE06 against r²SCAN+rVV10": {"on_each_member's_sign": {"agree": 5, "disagree": 0}, "on_each_pair's_order": {"agree": 9, "disagree": 0, "too_close_to_tell": 1}, "mean_difference": 0.014, "mean_absolute_difference_as_percent_of_the_mean_size": 5.4, "mean_absolute_difference_in_changes_between_members_as_percent_of_their_mean_size": 93.4}}}, {"quantity": "the polar phase's d33 with its plane clamped, in pm/V", "methods_and_checks": ["DFT, for one domain at 0 K, from structures that the learned potential PET-MAD proposed. Each functional has its own relaxations. Signs are for an axis along the polarisation, as counted from the fluorite structure. This quantity wasn't checked against measurements in HfO2 or ZrO2."], "members": [{"member": "Mg", "r²SCAN+rVV10": -4.22, "r²SCAN": -4.08, "PBEsol": -4.1, "LDA": -4.32, "HSE06": -3.94}, {"member": "Ca", "r²SCAN+rVV10": -4.29, "r²SCAN": -4.12, "PBEsol": -4.14, "LDA": -4.39, "HSE06": -3.98}, {"member": "Sr", "r²SCAN+rVV10": -4.65, "r²SCAN": -4.53, "PBEsol": -4.45, "LDA": -4.72, "HSE06": -4.42}, {"member": "Ba", "r²SCAN+rVV10": -5.38, "r²SCAN": -5.44, "PBEsol": -5.06, "LDA": -5.47, "HSE06": -5.86}, {"member": "Zn", "r²SCAN+rVV10": -4.34, "r²SCAN": -4.18, "PBEsol": -4.22, "LDA": -4.45, "HSE06": -4.04}], "agreement": {"margin": 0.05, "all methods": {"on_each_member's_sign": {"agree": 5, "disagree": 0}, "on_each_pair's_order": {"agree": 8, "disagree": 0, "too_close_to_tell": 2}}, "r²SCAN against r²SCAN+rVV10": {"on_each_member's_sign": {"agree": 5, "disagree": 0}, "on_each_pair's_order": {"agree": 8, "disagree": 0, "too_close_to_tell": 2}, "mean_difference": 0.106, "mean_absolute_difference_as_percent_of_the_mean_size": 2.8, "mean_absolute_difference_in_changes_between_members_as_percent_of_their_mean_size": 18.7}, "PBEsol against r²SCAN+rVV10": {"on_each_member's_sign": {"agree": 5, "disagree": 0}, "on_each_pair's_order": {"agree": 8, "disagree": 0, "too_close_to_tell": 2}, "mean_difference": 0.182, "mean_absolute_difference_as_percent_of_the_mean_size": 4.0, "mean_absolute_difference_in_changes_between_members_as_percent_of_their_mean_size": 17.9}, "LDA against r²SCAN+rVV10": {"on_each_member's_sign": {"agree": 5, "disagree": 0}, "on_each_pair's_order": {"agree": 9, "disagree": 0, "too_close_to_tell": 1}, "mean_difference": -0.094, "mean_absolute_difference_as_percent_of_the_mean_size": 2.1, "mean_absolute_difference_in_changes_between_members_as_percent_of_their_mean_size": 3.4}, "HSE06 against r²SCAN+rVV10": {"on_each_member's_sign": {"agree": 5, "disagree": 0}, "on_each_pair's_order": {"agree": 8, "disagree": 0, "too_close_to_tell": 2}, "mean_difference": 0.128, "mean_absolute_difference_as_percent_of_the_mean_size": 7.0, "mean_absolute_difference_in_changes_between_members_as_percent_of_their_mean_size": 61.6}}}, {"quantity": "the tetragonal phase's mean static permittivity", "methods_and_checks": ["DFT, for one domain at 0 K, from structures that the learned potential PET-MAD proposed. Each functional has its own relaxations. Against measurements, the static permittivity of stress-free cells in r²SCAN+rVV10 had errors of −31 to +145% (8 values) in HfO2 and its alloys and −11 to +27% (6 values) in ZrO2 and its alloys."], "members": [{"member": "Mg", "note": "Its own record lists a doubt. In r²SCAN+rVV10 the tetragonal cell would deform if it were wholly free, so its permittivity is only that of a held cell. The other methods weren't tested for that. The tetragonal phase's ions don't respond linearly to fields of ±1 MV/cm in r²SCAN+rVV10, so its linear values may hold only for much smaller ones. The tetragonal phase's atoms moved further after its cell was relaxed, which leaves a stress of 0.9 GPa in PBEsol.", "LDA": 49.7}, {"member": "Ca", "note": "Its own record lists a doubt. The tetragonal phase's ions don't respond linearly to fields of ±1 MV/cm in r²SCAN+rVV10, so its linear values may hold only for much smaller ones.", "r²SCAN+rVV10": 52.7, "PBEsol": 53.5, "LDA": 46.4}, {"member": "Sr", "note": "In HSE06 the tetragonal cell has distorted with the cell's own period, and only 57% of the Hf and Zr that could have eight bonds keep them. That can halve its permittivity. The other methods are in a less distorted form. The tetragonal phase's ions don't respond linearly to fields of ±1 MV/cm in r²SCAN+rVV10, so its linear values may hold only for much smaller ones.", "r²SCAN+rVV10": 50.7, "PBEsol": 51.7, "LDA": 43.9, "HSE06": 44.7}, {"member": "Ba", "note": "No value in r²SCAN+rVV10. It relaxed to a structure nearer to the polar phase."}, {"member": "Zn", "note": "No value in r²SCAN+rVV10. It relaxed to a structure nearer to the polar phase."}]}, {"quantity": "the monoclinic phase's mean static permittivity", "methods_and_checks": ["DFT, for one domain at 0 K, from structures that the learned potential PET-MAD proposed. Each functional has its own relaxations. Against measurements, the static permittivity of stress-free cells in r²SCAN+rVV10 had errors of −31 to +145% (8 values) in HfO2 and its alloys and −11 to +27% (6 values) in ZrO2 and its alloys."], "members": [{"member": "Mg", "r²SCAN+rVV10": 19.0, "r²SCAN": 19.4, "PBEsol": 19.9, "LDA": 19.0, "HSE06": 18.6}, {"member": "Ca", "r²SCAN+rVV10": 19.1, "r²SCAN": 19.5, "PBEsol": 20.0, "LDA": 19.0, "HSE06": 18.7}, {"member": "Sr", "r²SCAN+rVV10": 19.4, "r²SCAN": 19.8, "PBEsol": 20.3, "LDA": 19.2, "HSE06": 19.1}, {"member": "Ba", "r²SCAN+rVV10": 20.0, "r²SCAN": 20.6, "PBEsol": 20.9, "LDA": 19.7, "HSE06": 20.6}, {"member": "Zn", "r²SCAN+rVV10": 19.3, "r²SCAN": 19.7, "PBEsol": 20.3, "LDA": 19.3, "HSE06": 19.0}], "agreement": {"margin": 0.2, "all methods": {"on_each_member's_sign": {"agree": 5, "disagree": 0}, "on_each_pair's_order": {"agree": 5, "disagree": 0, "too_close_to_tell": 5}}, "r²SCAN against r²SCAN+rVV10": {"on_each_member's_sign": {"agree": 5, "disagree": 0}, "on_each_pair's_order": {"agree": 7, "disagree": 0, "too_close_to_tell": 3}, "mean_difference": 0.44, "mean_absolute_difference_as_percent_of_the_mean_size": 2.3, "mean_absolute_difference_in_changes_between_members_as_percent_of_their_mean_size": 17.4}, "PBEsol against r²SCAN+rVV10": {"on_each_member's_sign": {"agree": 5, "disagree": 0}, "on_each_pair's_order": {"agree": 7, "disagree": 0, "too_close_to_tell": 3}, "mean_difference": 0.92, "mean_absolute_difference_as_percent_of_the_mean_size": 4.8, "mean_absolute_difference_in_changes_between_members_as_percent_of_their_mean_size": 8.7}, "LDA against r²SCAN+rVV10": {"on_each_member's_sign": {"agree": 5, "disagree": 0}, "on_each_pair's_order": {"agree": 5, "disagree": 0, "too_close_to_tell": 5}, "mean_difference": -0.12, "mean_absolute_difference_as_percent_of_the_mean_size": 0.6, "mean_absolute_difference_in_changes_between_members_as_percent_of_their_mean_size": 34.8}, "HSE06 against r²SCAN+rVV10": {"on_each_member's_sign": {"agree": 5, "disagree": 0}, "on_each_pair's_order": {"agree": 7, "disagree": 0, "too_close_to_tell": 3}, "mean_difference": -0.16, "mean_absolute_difference_as_percent_of_the_mean_size": 2.1, "mean_absolute_difference_in_changes_between_members_as_percent_of_their_mean_size": 91.3}}}]}